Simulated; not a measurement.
{"formula": "Mg3BiSb", "space_group": "P3m1", "property": "electric field gradients and quadrupole couplings", "method": {"name": "r²SCAN+rVV10", "program": "dft", "known_error": "In our tests on 74 crystals, 83 quadrupole couplings of various elements lay typically 10% from the measured ones, and within 25% four times in five, though small ones can be far off."}, "notes": ["The gradients are for atoms at rest. Vzz is the tensor's principal value of largest size. A coupling is the size of eQVzz/h, for the isotope's tabulated quadrupole moment Q (Stone, IAEA, INDC(NDS)-0833, 2021, and for Bi arXiv:2503.19488). A site's number counts its element's sites in the structure's order. The gradients are calculated with harder PAW data than usual, which can change the gradients at elements other than Bi by about a tenth.", "Spin–orbit coupling is left out, which can move the gradients at and beside Bi and Sb. In our tests it moved some heavy elements' by next to nothing, and Bi's in Bi₂Se₃ by over half.", "The remaining notes are on the crystal's structure and ground state.", "The ground state's two gaps alone don't show whether spin–orbit coupling has inverted the bands.", "Without spin–orbit coupling, the gap in r²SCAN+rVV10 of a compound of Pb, Bi or Po can be far wider than the real one, as it is in PbTe and Bi₂Te₃.", "With spin–orbit coupling a gap in r²SCAN+rVV10 is usually too narrow, unless the bands are inverted, so it needn't be nearer the real one than the gap without."], "structure": {"cell": {"a": 4.599, "c": 7.295}, "sites": [["Mg", "1a", 0, 0, 0], ["Mg", "1b", "1/3", "2/3", 0.2624], ["Mg", "1c", "2/3", "1/3", 0.6403], ["Bi", "1a", 0, 0, 0.412], ["Sb", "1b", "1/3", "2/3", 0.8627]], "relaxed_in": "r²SCAN+rVV10", "starting_structure": "a calculated one from the Materials Project"}, "values": {"sites": {"Mg1": {"Vzz_1e21_V_per_m2": 0.136, "asymmetry": 0.0, "isotope": "25Mg", "quadrupole_coupling_size_MHz": 0.656, "highest_NQR_line_MHz": 0.197}, "Mg2": {"Vzz_1e21_V_per_m2": -0.053, "asymmetry": 0.0, "isotope": "25Mg", "quadrupole_coupling_size_MHz": 0.254, "highest_NQR_line_MHz": 0.076}, "Mg3": {"Vzz_1e21_V_per_m2": 0.139, "asymmetry": 0.0, "isotope": "25Mg", "quadrupole_coupling_size_MHz": 0.67, "highest_NQR_line_MHz": 0.201}, "Bi": {"Vzz_1e21_V_per_m2": 13.9, "asymmetry": 0.0, "Vzz_axis": "along c (towards a neighbouring Mg)", "isotope": "209Bi", "quadrupole_coupling_size_MHz": 142, "highest_NQR_line_MHz": 23.7}, "Sb": {"Vzz_1e21_V_per_m2": 2.11, "asymmetry": 0.0, "isotope": "121Sb", "quadrupole_coupling_size_MHz": 27.8, "highest_NQR_line_MHz": 8.33}}}, "ground_state": {"method": "r²SCAN+rVV10", "program": "dft", "energy_above_hull_meV_per_atom": 6, "magnetic_order": "none"}, "notes_on_the_results": {"notes": ["By Löwdin's projections, Bi's p orbital along the axis of Vzz holds 1.59 electrons, and the two across it 1.66 each on average. These counts move charge from anions to cations, so they compare only between sites with like neighbours, and to about 0.03 electron. In our tests an imbalance of under 0.2 electron followed the gradient poorly."]}, "run_times": {"this_property": ["r²SCAN+rVV10 single point with electric field gradients (5 atoms, 320 k-points, 800 eV cutoff): 25 s on 4 vCPUs (AMD EPYC).", "r²SCAN+rVV10 single point (5 atoms, 320 k-points): 13 s on 4 vCPUs (AMD EPYC).", "Together these used 2.5 vCPU-minutes."]}}